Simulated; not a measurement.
{"material": "rutile TiO₂ with 6 Sn for Ti in 8 formula units, with its cations in a quasi-random order, stress-free", "wanted": "its permittivity, soft modes and gap, as a capacitor's dielectric", "series": ["rutile TiO₂ with 6 M for Ti in 8 formula units, with its cations in a quasi-random order, stress-free: M changes", "rutile TiO₂ with n times 1 Sn for Ti, with its cations in a quasi-random order, stress-free: the share changes"], "method": "Plane-wave PAW DFT in VASP 6.6.1 (a patched build, r10), at 0 K and without spin, in a neutral periodic cell, Ti₂Sn₆O₁₆. It has a cutoff of 600 eV, mostly the GW potentials, a correction for Pulay stress, and 16 k-points, moved a quarter of a step off Γ. Its cations' order is the one in that cell whose pair correlations are nearest to a random alloy's. The learned potential PET-MAD searched for distortions from 34 shaken starts, and PBEsol relaxed its lowest minimum. As the cell repeats, its remaining Ti atoms form endless rows of sites under 4.7 Å apart. Each functional relaxed the atoms and the lattice itself, and went on downhill wherever a vibration at Γ was unstable, alone or with a strain, whose stiffness was taken from the learned potential. So only distortions with this cell's period were tried. Force constants are by central differences: along all 69 directions in PBEsol, and along the soft and polar ones (10 in r²SCAN+rVV10 and 11 in the LDA) in the others, with PBEsol's between the rest. Optical permittivities and Born charges are by perturbation theory, which VASP doesn't have for meta-GGAs. So each permittivity that is labelled r²SCAN+rVV10 has that functional's structure and forces, but PBEsol's optical part and Born charges on that structure. For fields of 1 MV/cm, the atoms are relaxed at fixed strain under the field's forces on their zero-field Born charges, with the symmetry that the field leaves. Gaps are on a finer mesh through Γ. A hybrid's is for the r²SCAN+rVV10 structure, as PBEsol's gap there plus the hybrid's change from it on a coarse mesh. The dielectric-dependent hybrid is PBE0 with its share of exact exchange set to 1 over PBEsol's mean optical permittivity there.", "definitions": "Permittivities are relative and at fixed strain, for one domain with classical ions at 0 K, and have no part from moving walls, hopping defects or carriers. a, b and c are the conventional axes of the ideal rutile structure, as this cell deforms them. Where it shears them, values along a, b and c are along the three perpendicular directions that lie nearest to them. A mean is a third of the trace. A numerical range is for every force constant being 0.1 eV/Å² stiffer or softer, and a permittivity is given as over a value where a direction that carries a dipole is too flat to resolve. The permittivity between two fields is the change in electric displacement over the change in field, each applied to the relaxed cell. An axis's soft mode is the lowest transverse vibration that gives at least a tenth of the ions' permittivity along it, or else the one that gives most. Where several give about a tenth, a slight change in the forces can change which that is. A negative frequency is an imaginary one. A polar distortion is one that allows a polarisation which the ions on their ideal sites wouldn't, and may be only a dopant's off-centring. Shifts are from the nearest ideal sites, less the anions' mean shift. Their polarisation has no part from the electrons, and includes that of the atoms that move around a dopant or vacancy, which isn't ferroelectricity. Space groups hold within 0.012 Å, and coordinations are Hoppe's effective ones. A cell's framework is the bonds of the cations on Ti's sites, up to 1.3 times each one's mean length. The cell counts as its phase while it keeps most of the ideal framework's bonds, gains few others, and keeps roughly its shape, so it may be tilted, distorted, or rebuilt around a dopant.", "known_errors": ["Against measurements, where the first method is judged by marks that were set beforehand. In these checks alone, a cell with any polar distortion counts as having a 1/ε of 0, since none of the measured crystals is ferroelectric.", "1/ε of rutile, anatase, SnO₂ and GeO₂ at room temperature, in r²SCAN+rVV10, PBEsol and the LDA: 7 values are off by a mean 27%, 31% and 21%, or with signs −23%, −31% and −19% (mark 20%). That misses.", "1/ε of rutile, titanates and BaZrO₃ under 50 K, in r²SCAN+rVV10, PBEsol and the LDA: 6 values are off by a mean 32%, 49% and 31%, or with signs −27%, −49% and −2.7% (mark 20%). That misses.", "1/ε between undoped oxides or their axes, in r²SCAN+rVV10, PBEsol and the LDA: 20 changes are off by 23%, 24% and 26% of their mean size (mark 50%); the sign is right in 20, 20 and 20 of 20 (mark 80%). That passes. Scored again afterwards, with each polar cell's own permittivity: 20 changes are off by 24%, 26% and 26% of their mean size; the sign is right in 20, 19 and 20 of 20.", "1/ε with doping or alloying, in rutile, perovskites and MgO, where Al in rutile has only a sign, in r²SCAN+rVV10, PBEsol and the LDA: 7 changes are off by 132%, 122% and 136% of their mean size (mark 50%); the sign is right in 8, 5 and 7 of 10 (mark 80%). That misses. Scored again afterwards, with each polar cell's own permittivity: 7 changes are off by 62%, 72% and 63% of their mean size; the sign is right in 8, 6 and 7 of 10.", "SrTiO₃'s permittivity between ±1 MV/cm at room temperature, from a fit that is probably extrapolated, and which of two directions in rutile a field lowers more, in r²SCAN+rVV10, PBEsol and the LDA: 1 value is off by 39%, 54% and 17%, or with signs 39%, 54% and 17% (mark 30%); the sign is right in 1, 1 and 1 of 1 (mark 100%). That misses.", "Undoped oxides' soft modes at room temperature, in r²SCAN+rVV10, PBEsol and the LDA: 11 values are off by a mean 17%, 27% and 15%, or with signs −14%, −27% and −9% (mark 15%). That misses.", "Undoped oxides' lattice constants at room temperature, in r²SCAN+rVV10, PBEsol and the LDA: 12 values are off by a mean 0.2%, 0.3% and 1.2%, or with signs −0.2%, −0.3% and −1.2% (mark 0.5%). That passes.", "Undoped oxides' optical permittivity, which for the first method is PBEsol's on its structure, in r²SCAN+rVV10, PBEsol and the LDA: 7 values are off by a mean 15%, 16% and 15%, or with signs 15%, 16% and 15% (mark 10%). That misses.", "Undoped oxides' gaps, mostly optical ones, in HSE06, the dielectric-dependent hybrid, r²SCAN+rVV10, PBEsol and the LDA: 18 values are off by a mean 8%, 6%, 29%, 42% and 40%, or with signs −2.6%, 3.0%, −29%, −42% and −40% (mark 10%); 11 changes are off by 38%, 20%, 38%, 48% and 43% of their mean size (mark 50%); the sign is right in 10, 11, 10, 9 and 10 of 11 (mark 80%). That passes.", "Undoped rutile TiO₂ is much too soft here. Its permittivity in r²SCAN+rVV10 is about 270 along a and 440 along c, against a measured 90 and 167 at room temperature, and 115 and 251 at 4 K (Samara and Peercy). So it probably turns polar too readily with strain or dopants. In PBEsol even the stress-free crystal distorts, by its vibration at (½, ½, ¼), which the real one doesn't.", "A ferroelectric cell's permittivity is that of one frozen domain. So a dopant or strain that makes it more polar can lower it here, and yet raise it at room temperature, by bringing the Curie point nearer. No such permittivity has a check against measurements.", "A finer k-mesh moved a soft mode's force constant by up to 0.1 eV/Å² in rutile, anatase and SrTiO₃, which is about 3% of a permittivity of 100, and 30% of one of 1,000. Equivalent axes can differ by as much. Four cases were repeated whole on finer meshes, which moved their gaps by under 1%.", "In the first 63 repeats in Quantum ESPRESSO, with other potentials, PBEsol's 1/ε differed by a median 3%. Soft crystals differed more: KTaO₃'s permittivity was about 330 here and 2,500 there, and BaO's 109 and 75.", "A doped cell is one arrangement, and not an average over them. So the arrangement, and the cell's shape, can decide the sign of a change, and of a trend with the share.", "The learned potential slightly favours polar forms. Of the first 135 cells that were searched again from another seed, two ended lower, by 1 and 4 meV per formula unit. "], "doubts": ["Some of these results are doubtful; see the notes after them."], "principal_static_permittivities": {"r²SCAN+rVV10": [17.0, 20.7, 119], "PBEsol": [17.3, 22.4, 41.8]}, "its_share_of_the_ions'_permittivity": {"r²SCAN+rVV10": [0.73, 0.73, 0.81], "PBEsol": [0.29, 0.29, 0.7]}, "the_cell's_lowest_and_highest_optical_vibration_per_cm": {"PBEsol": [83, 748]}, "gap_eV": {"r²SCAN+rVV10": 2.58, "PBEsol": 1.9, "HSE06": 3.78, "dielectric-dependent hybrid": 3.95}, "dielectric-dependent_hybrid's_share_of_exact_exchange": 0.193, "space_group": {"r²SCAN+rVV10": "Cm, with a polar distortion", "PBEsol": "Cm, with a polar distortion", "LDA": "Imm2, barely polar"}, "a_b_c_A": {"r²SCAN+rVV10": [4.709, 4.709, 3.144], "PBEsol": [4.729, 4.729, 3.15]}, "angles_deg": {"r²SCAN+rVV10": [90.0, 90.0, 90.0], "PBEsol": [90.0, 90.0, 89.9]}, "volume_per_formula_unit_A3": {"r²SCAN+rVV10": 34.85, "PBEsol": 35.22}, "polarisation_of_the_ions'_shifts_by_formal_charges_uC_per_cm2": {"r²SCAN+rVV10": 2.6, "PBEsol": 4.9}, "what_explains_them_in_r²SCAN+rVV10": {"by_element": {"Ti": {"shortest_bond_A": 1.92, "coordination": 5.9, "largest_shift_A": 0.06}, "Sn": {"shortest_bond_A": 2.026, "coordination": 6.0, "largest_shift_A": 0.05}, "O": {"largest_shift_A": 0.09}}, "framework's_bonds": {"ideal": 48, "lost": 0, "new": 0}, "valence_edge": {"elements'_shares": {"O": 1.0}}, "conduction_edge": {"elements'_shares": {"Ti": 0.53, "Sn": 0.24, "O": 0.23}}}, "changes": {"from": "rutile TiO₂, stress-free", "the gap, in eV": {"r²SCAN+rVV10": 0.37, "PBEsol": 0.03, "HSE06": 0.38, "dielectric-dependent hybrid": 0.95, "methods_agree_on_the_sign": "yes"}}, "r²SCAN+rVV10_structure": {"cell_A": [[4.71, 4.71, 0.001], [4.707, -4.707, 0.0], [-4.71, -0.002, -6.288]], "fractional_positions": {"Ti": "0.3795 0.8726 0.7451; 0.7584 0.7512 0.5023", "Sn": "0.1286 0.6288 0.2576; 0.8729 0.3740 0.7480; 0.2505 0.2515 0.5031; 0.6212 0.1228 0.2456; 0.9985 0.9967 0.9934; 0.5003 0.5013 0.0027", "O": "0.3755 0.1740 0.7520; 0.3755 0.5780 0.7520; 0.0580 0.7564 0.5128; 0.4524 0.7571 0.5142; 0.1233 0.3191 0.2484; 0.1233 0.9294 0.2484; 0.1944 0.5008 0.0016; 0.8676 0.0601 0.7364; 0.8676 0.6763 0.7364; 0.5520 0.2490 0.4980; 0.9437 0.2489 0.4977; 0.6310 0.4410 0.2628; 0.3033 0.9942 0.9884; 0.6859 0.9942 0.9883; 0.6310 0.8219 0.2628; 0.8056 0.5009 0.0018"}}, "notes_on_the_results": {"doubts": ["In the LDA a vibration that carries a dipole is so soft that the static permittivity along b (the most polarisable axis in PBEsol) is uncertain by more than 20%.", "The functionals differ more than twofold on the static permittivity along b (the most polarisable axis in PBEsol).", "The cell has a polar distortion in r²SCAN+rVV10 and PBEsol but not in the LDA, so their static permittivities may lie on opposite sides of a polar instability.", "In r²SCAN+rVV10 and PBEsol a field of 1 MV/cm seems to switch the cell to another polarisation or form, which may even lie slightly lower, so the permittivity between the fields includes that jump, and may not be reversible.", "In r²SCAN+rVV10 the cell is polar, so its permittivity may be a frozen ferroelectric's, and far from that at room temperature."]}, "run_times": ["a search with the learned potential PET-MAD, 6 runs (24 atoms): 56 to 114 s each on 16 vCPUs (AMD EPYC).", "PBEsol relaxation in VASP, 14 runs (24 atoms): 51 to 585 s each on 16 vCPUs (AMD EPYC, Intel Xeon).", "PBEsol forces on displaced atoms in VASP, 19 runs (24 atoms): 512 to 1,471 s each on 16 vCPUs (AMD EPYC, Intel Xeon).", "r²SCAN+rVV10 relaxation in VASP, 8 runs (24 atoms): 358 to 1,492 s each on 16 vCPUs (AMD EPYC, Intel Xeon).", "PBEsol permittivity and Born charges by perturbation theory in VASP, 5 runs (24 atoms): 980 to 1,892 s each on 16 vCPUs (AMD EPYC).", "r²SCAN+rVV10 forces on displaced atoms in VASP, 13 runs (24 atoms): 465 to 1,268 s each on 16 vCPUs (AMD EPYC, Intel Xeon).", "r²SCAN+rVV10 relaxation under constant forces in VASP, 5 runs (24 atoms): 1,068 to 1,633 s each on 16 vCPUs (AMD EPYC, Intel Xeon).", "r²SCAN+rVV10 levels on a fine mesh in VASP (24 atoms): 793 s on 16 vCPUs (AMD EPYC).", "PBEsol relaxation under constant forces in VASP, 3 runs (24 atoms): 451 to 1,212 s each on 16 vCPUs (AMD EPYC).", "PBEsol levels on a fine mesh in VASP, 7 runs (24 atoms): 211 to 500 s each on 16 vCPUs (AMD EPYC, Intel Xeon).", "LDA relaxation in VASP, 6 runs (24 atoms): 106 to 877 s each on 16 vCPUs (AMD EPYC).", "LDA forces on displaced atoms in VASP, 5 runs (24 atoms): 286 to 700 s each on 16 vCPUs (AMD EPYC, Intel Xeon).", "LDA permittivity and Born charges by perturbation theory in VASP (24 atoms): 1,451 s on 16 vCPUs (Intel Xeon).", "LDA relaxation under constant forces in VASP (24 atoms): 426 s on 16 vCPUs (Intel Xeon).", "LDA levels on a fine mesh in VASP (24 atoms): 304 s on 16 vCPUs (AMD EPYC).", "HSE06 single point in VASP, 6 runs (24 atoms): 648 to 853 s each on 32 vCPUs (AMD EPYC, Intel Xeon).", "dielectric-dependent hybrid single point in VASP (24 atoms): 705 s on 32 vCPUs (AMD EPYC)."]}